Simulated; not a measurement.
{"formula": "Ga2Se3", "space_group": "Cc", "property": "an insulator's gap by self-consistent GW, with excitons in the screening", "method": {"name": "QSGW with the vertex, starting from the crystal as relaxed in r²SCAN", "program": "VASP 6.6.1; our DFT code", "as_run": ["QSGW with the vertex, by VASP on top of our DFT code's G₀W₀, on the structure that r²SCAN relaxed in our DFT code, without spin–orbit coupling or phonons. Starting from HSE06, the levels and orbitals are iterated in both G and the screening, first plainly and then with the attraction between electrons and holes in the screening."], "by_quantity": ["band gap, least direct gap: QSGW with the vertex"], "in_general": "Quasiparticle self-consistent GW, with a vertex that adds the attraction between electrons and holes to its screening, and so removes most of plain QSGW's excess. A like method missed measured gaps by 0.3 eV on average over 101 crystals (Großmann and colleagues, 2025). Spin–orbit coupling and phonons, which both narrow gaps, are left out. Our DFT code calculates the first step and VASP the further cycles. Our own scripts extrapolate the first step in plane waves and k-points, add the cycles' change, corrected for their coarse mesh, and interpolate onto denser bands.", "caveats": ["The vertex's step is from 8 k-points, with 44 filled bands and 28 empty ones. The numerical error is about ±0.21 eV, its largest part from the vertex's bands and cycles."]}, "notes": ["QSGW with the vertex, by VASP on top of our DFT code's G₀W₀, on the structure that r²SCAN relaxed in our DFT code, without spin–orbit coupling or phonons. Starting from HSE06, the levels and orbitals are iterated in both G and the screening, first plainly and then with the attraction between electrons and holes in the screening.", "The attraction between electrons and holes makes the electrons screen more strongly, and that is what narrows the gap."], "structure": {"cell": {"a": 6.727, "b": 11.829, "c": 6.696, "beta": 108.6}, "sites": [["Ga", "4a", 0, 0.085, 0], ["Ga", "4a", 0.032, 0.2514, 0.5036], ["Se", "4a", 0.1342, 0.4146, 0.3631], ["Se", "4a", 0.145, 0.2565, 0.8898], ["Se", "4a", 0.1617, 0.0782, 0.3849]], "relaxed_in": "r²SCAN", "starting_structure": "a measured one from the Crystallography Open Database"}, "values": {"band_gap_by_QSGW_with_the_vertex_in_eV": 2.63, "least_direct_gap_by_QSGW_with_the_vertex_in_eV": 2.63}, "notes_on_the_results": {"notes": ["Band gap by QSGW with the vertex: 2.63 eV, direct, at Γ.", "Between the two edge states HSE06 gives a gap of 2.11 eV, one step of GW from it gives 2.65, QSGW gives 2.88 and QSGW with the vertex gives 2.63."], "on_the_method": {"uncertainty_of_the_calculation": {"band gap": "0.21 eV"}}}, "run_times": {"this_calculation": ["Our DFT code, G₀W₀@HSE06 quasiparticle energies with their ground state (10 atoms, 12 k-points, 647 bands, 100 eV screening cutoff): 1.9 min on 4 vCPUs (AMD EPYC).", "Our DFT code, G₀W₀@HSE06 quasiparticle energies with their ground state (10 atoms, 24 k-points, 647 bands, 100 eV screening cutoff): 66 s on 16 vCPUs (AMD EPYC).", "Our DFT code, G₀W₀@r²SCAN quasiparticle energies with their ground state, 3 runs (10 atoms, 4 k-points): from 10 s (647 bands, 100 eV screening cutoff) to 47 s (1,305 bands, 165 eV screening cutoff) on 4 vCPUs (AMD EPYC), summing to 84 s.", "Our DFT code, G₀W₀@r²SCAN quasiparticle energies with their ground state (10 atoms, 4 k-points, 2,494 bands, 260 eV screening cutoff): 31 s on 16 vCPUs (AMD EPYC).", "Our DFT code, r²SCAN single point with band energies (10 atoms, 36 k-points, bands at 9 k-points): 20 s on 4 vCPUs (Intel Xeon)."]}}